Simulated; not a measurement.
{"formula": "Zr4AuGe", "space_group": "P4/mcc", "property": "Mössbauer parameters", "of": {"nucleus": "197Au"}, "method": {"name": "r²SCAN", "program": "dft", "known_error": "Those of linear gold(I) were 11 to 38% too small, and those of square-planar gold(III) up to 1.9 mm/s off, most of all where the measured one is near zero."}, "notes": ["Spin–orbit coupling is left out, which can move the gradients at and beside Au. In our tests it moved some heavy elements' by next to nothing, and Bi's in Bi₂Se₃ by over half.", "The line was fitted to shifts from −1.47 to +2.45 mm/s, so one outside that range may be further off."], "values": {"sites": {"Au": {"isomer_shift_mm_per_s": null, "quadrupole_splitting_mm_per_s": 1.01, "Vzz_1e21_V_per_m2": 9.53, "asymmetry": 0, "Vzz_axis": "along c (towards a neighbouring Au)"}}}, "structure": {"cell": {"a": 6.707, "c": 5.513}, "sites": [["Zr", "8m", 0.1587, 0.3485, 0], ["Au", "2a", 0, 0, 0.25], ["Ge", "2c", 0.5, 0.5, 0.25]], "relaxed_in": "r²SCAN", "starting_structure": "a calculated one from the Alexandria database"}, "ground_state": {"method": "r²SCAN", "program": "dft", "energy_above_hull_meV_per_atom": 48, "magnetic_order": "none"}, "notes_on_the_results": {"notes": ["The parameters are for atoms at rest. Velocities are for the γ ray of 77.3 keV. The splitting has the sign of eQVzz, for the ground level's tabulated quadrupole moment Q of +547 mb (Stone, IAEA, INDC(NDS)-0833, 2021).", "At Au the isomer shift comes out as +6.38 mm/s.", "By Löwdin's projections in the DFT code, Au's d orbitals hold 9.47 electrons, and dxy + dx²−y² − (dxz + dyz)/2 − dz² is 0.00, with z along the axis of Vzz. These counts move charge from anions to cations, so they compare only between sites with like neighbours, and to about 0.03 electron. A positive imbalance makes Vzz more positive, but uneven p orbitals, which aren't counted, often outweigh it.", "The isomer shift is against a source in Pt, from the density at the nucleus by a straight line that is fitted to the measured shifts of 12 sites. It misses those by nearly a fifth of their range, so the shift isn't given as a value."]}, "run_times": {"this_property": ["r²SCAN single point with electric field gradients (12 atoms, 768 k-points): 54 s on 4 vCPUs (Intel Xeon).", "r²SCAN single point with electric field gradients on a coarser k-mesh as a check (12 atoms, 360 k-points): 31 s on 4 vCPUs (Intel Xeon).", "r²SCAN single point (12 atoms, 360 k-points): 52 s on 4 vCPUs (Intel Xeon).", "Together these used 9.1 vCPU-minutes."]}}